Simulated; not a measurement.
{"formula": "Ag2HfTe3", "space_group": "C2/m", "property": "surface energy and band edges", "of": {"face": "(2 0 -1)", "termination": "Te, with Te at 0.45 Å and HfTe at 0.87 Å beneath it as cut"}, "method": {"name": "r²SCAN+rVV10 on a slab, with HSE06 for the band edges that are marked so", "program": "dft", "known_error": "In our tests on ten faces, ionisation energies were on average 0.4 eV off in HSE06 and 0.8 in r²SCAN, and up to 1.1 and 1.7 too low (MgO), and seven faces' affinities 0.3 and 0.4 eV off on average, and up to 0.9 and 1.2; the surface energy is untested."}, "notes": ["The cut breaks 3.8 Hf–Te (3.10 Å) bonds per nm², for the two new faces together.", "The slab is bare and stoichiometric. A learned potential (PET-OMat) chose its cut and starting positions, from which r²SCAN+rVV10 relaxed it, with its middle held. A reconstruction may have been missed.", "The remaining notes are on the crystal's structure and ground state.", "r²SCAN+rVV10 puts Cu's and Ag's filled d levels too high, so such a compound's gap is typically 0.6 to 1.1 eV too narrow, and can close.", "With spin–orbit coupling a gap in r²SCAN+rVV10 is usually too narrow, so it needn't be nearer the real one than the gap without."], "structure": {"cell": {"a": 20.942, "b": 4.199, "c": 7.515, "beta": 92.65}, "sites": [["Ag", "4i", 0.0392, 0, 0.1588], ["Ag", "4i", 0.2924, 0, 0.5482], ["Hf", "4i", 0.353, 0, 0.9353], ["Te", "4i", 0.0976, 0, 0.8335], ["Te", "4i", 0.2426, 0, 0.1958], ["Te", "4i", 0.4217, 0, 0.627]], "relaxed_in": "r²SCAN+rVV10", "starting_structure": "a calculated one, made by putting other elements into a structure from the Materials Project or the Crystallography Open Database and relaxing it with the learned potential PET-OMat", "slab": {"atoms": 36, "thickness_A": 18.7, "surface_cell": {"a": 4.2, "b": 12.78, "gamma": 80.5}}}, "values": {"surface_energy_J_per_m2": 0.28, "ionisation_energy_eV": 5.08, "electron_affinity_eV": 4.36, "ionisation_energy_hse06_eV": 5.26, "electron_affinity_hse06_eV": 4.2, "gap_at_face_eV": 0.72, "tensile_surface_stress_averaged_over_directions_N_per_m": 0.6, "outer_atoms_move_out_from_slab_middle_A": {"Te": -0.04}}, "ground_state": {"method": "r²SCAN+rVV10", "program": "dft", "energy_above_hull_meV_per_atom": 23, "magnetic_order": "none"}, "notes_on_the_results": {"notes": ["The values leave out spin–orbit coupling, which takes the crystal's gap from 0.72 to 0.59 eV, and can move both band edges."]}, "run_times": {"this_property": ["The learned potential PET-OMat, first guess at the structure, which DFT may not use (12 atoms): 11 s on 4 vCPUs (AMD EPYC).", "The learned potential PET-OMat, screening and relaxations of candidate slabs, 3 runs (at most 128 atoms): from 31 s (1 face) to 3.8 min (15 faces) on 16 vCPUs, summing to 5.2 min.", "r²SCAN+rVV10 relaxation in a fixed cell (24 atoms, 12 k-points, cell with vacuum, 5 steps): 6.5 min on 4 vCPUs (AMD EPYC 7R43).", "r²SCAN+rVV10 relaxation in a fixed cell, 5 runs (cell with vacuum): from 28 s (24 atoms, 18 k-points, 5 steps) to 5.4 min (60 atoms, 12 k-points, 5 steps) on 16 vCPUs, summing to 8.2 min.", "r²SCAN+rVV10 single point, 4 runs: from 24 s (12 atoms, 112 k-points) to 93 s (24 atoms, 21 k-points, cell with vacuum) on 4 vCPUs, summing to 4.5 min.", "r²SCAN+rVV10 single point, 8 runs: from 8 s (12 atoms, 112 k-points) to 2.1 min (60 atoms, 14 k-points, cell with vacuum) on 16 vCPUs, summing to 5.8 min.", "r²SCAN+rVV10 single point with band energies, 3 runs (cell with vacuum): from 97 s (60 atoms, 14 k-points, bands at 14 k-points) to 3.4 min (36 atoms, 21 k-points, bands at 24 k-points) on 16 vCPUs, summing to 7.0 min.", "r²SCAN+rVV10 single point with band energies, 2 runs (12 atoms, 64 k-points, bands at 1 k-point): 19 to 20 s each on 4 vCPUs (Intel Xeon).", "HSE06 single point with band energies (12 atoms, 64 k-points, bands at 4 k-points): 36 s on 16 vCPUs (AMD EPYC).", "HSE06 single point, 4 runs: from 40 s (12 atoms, 64 k-points) to 2.8 min (24 atoms, 12 k-points, cell with vacuum) on 16 vCPUs, summing to 6.7 min.", "Together these used 9.7 vCPU-hours.", "These runs were for 3 cuts of its faces together."]}}